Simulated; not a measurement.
{"formula": "BaSnO3", "space_group": "Pm-3m", "property": "point defect", "of": {"defect": "interstitial Ba"}, "method": {"name": "HSE06 supercell at one k-point, with the atoms relaxed from where r²SCAN left them after a search in PBEsol, and corrected for its size, with r²SCAN's changes of energy in a larger supercell of 130 atoms", "program": "VASP 6.6.1, with our DFT code for the band gap and the permittivities, and pydefect 0.10.1 for the correction", "known_error": "This sort of defect wasn't checked systematically, but donors' levels deeper than 0.1 eV were 0.3 eV from measured ones on average, and anion vacancies' 0.5 eV; those tests had no larger supercell and no relaxation in the hybrid."}, "notes": ["Charges from +2 to 0 were calculated, in a supercell of 60 atoms whose images lie 10.1 Å apart. There, at one mean-value k-point, away from Γ, VASP relaxed six defect structures with PBEsol, and then, with r²SCAN, the best at each charge that the defect held. A relaxation stops, often at its first step in the second functional, once it is predicted to gain under 4 meV more in the first or 8 meV in the second, and that gain is counted. One that runs out of steps may have up to 50 meV left. The size correction (after Kumagai and Oba) uses a static permittivity of 18.3.", "Only its likeliest places were calculated, so a lower one may have been missed. Only the nearest neighbours are listed, so longer bonds may be left out.", "The remaining notes are on the crystal's structure and ground state.", "The gap of an oxide of Zn, Cd, In or tetravalent Sn in r²SCAN is often half the real one."], "caution": "Some of these results are doubtful; see the notes after them.", "values": {"host_band_gap_eV": 2.51, "stable_charges": [2, 1, 0], "further_charges_may_be_stable": true, "transition_levels": [{"charges": "+2/+1", "above_valence_band_eV": 2.48, "below_conduction_band_eV": 0.03, "kind": "shallow donor"}, {"charges": "+1/0", "above_valence_band_eV": 2.51, "below_conduction_band_eV": 0.0, "kind": "shallow donor"}]}, "structure": {"cell": {"a": 4.131}, "sites": [["Ba", "1a", 0, 0, 0], ["Sn", "1b", 0.5, 0.5, 0.5], ["O", "3c", 0, 0.5, 0.5]], "relaxed_in": "r²SCAN", "starting_structure": "a measured one from the Crystallography Open Database"}, "ground_state": {"method": "r²SCAN", "program": "our DFT code", "energy_above_hull_meV_per_atom": 0, "magnetic_order": "none"}, "notes_on_the_results": {"notes": ["VASP then relaxed the perfect cell and two of the defect's structures in HSE06, on the same lattice. The perfect cell's atoms hardly moved. The valence-band top is the perfect cell's highest level, moved by r²SCAN's step from its k-point to the true top, and the gap of 2.5 eV is HSE06's by our DFT code. These values leave out spin–orbit coupling, which hardly changes the ground state's gap.", "With r²SCAN, VASP also relaxed the states that are stable or nearly so in a larger supercell, of 130 atoms whose images lie 13.1 Å apart, and corrected them likewise. That changed their energies by −0.28 eV at +2. HSE06 wasn't run in that cell, and its energies at those charges are given the same changes.", "As the Fermi level rises through the gap, the defect's charge goes from +2 to +1, then 0. (+2/+1) is shallow: no deeper state of its electron was found, and a hydrogen-like model with a calculated band mass of 0.2 free-electron masses binds it by roughly 0.033 eV. (+1/0) is shallow: no deeper state of its electron was found, and a hydrogen-like model with a calculated band mass of 0.2 free-electron masses binds it by under 0.01 eV. No negative state was found to be stable in the gap.", "Counting from the valence-band top, the study from r²SCAN's energies, in the same gap, has (+2/+1) shallow, about 0.033 eV from the conduction-band bottom by a hydrogen-like model; (+1/0) shallow, under 0.01 eV from the conduction-band bottom by a hydrogen-like model.", "At a charge of +2, it has 4 O at 2.42 Å and 1 Ba at 2.70 Å, and one Ba atom has moved 1.3 Å away from it.", "In HSE06 some of the charge is in a band at a charge of +1, so that state is left out.", "The defect's own relaxation in HSE06 gained 0.02 eV at +2.", "No run was made at a negative charge, since the search stops where PBEsol shows no level of the defect's own for more electrons, so such a state isn't ruled out.", "These further numbers aren't settled. A state at a charge of +1 isn't counted, since some of the charge is in a band. If it is counted, then by HSE06's own states, at +2 and +1, (+2/+1) lies 1.10 eV inside the conduction band. The energy of so spread an electron depends on the cell. At its one k-point, the perfect crystal's lowest empty level lies 1.33 eV above the conduction-band bottom, and the electron gains up to 0.15 eV by exchange with itself.", "A shallow level's depth isn't the hybrid's own, since the model takes its mass and permittivity from the study in r²SCAN. HSE06 often makes so wide a gap too narrow, by a few tenths of an eV or, in the widest, by over 2 eV, so levels may lie further from one edge or both than is given, and one just inside the true gap may be missed."]}, "run_times": {"this_property": ["Our DFT code, r²SCAN single point (5 atoms, 128 k-points): 4 s on 4 vCPUs (AMD EPYC).", "Our DFT code, HSE06 single point (5 atoms, 128 k-points): 8 s on 16 vCPUs (AMD EPYC).", "Our DFT code, r²SCAN single point with band energies (5 atoms, 256 k-points, bands at 4 k-points): 4 s on 4 vCPUs (AMD EPYC).", "Our DFT code, r²SCAN DFPT Γ-point phonons, permittivity and Born charges with their ground state (5 atoms, 256 k-points, further k-points of its own for the field's response): 19 s on 4 vCPUs (AMD EPYC).", "pydefect, finite-size charge corrections, 8 runs: 2 to 3 s each on 4 vCPUs, summing to 22 s.", "Its runs, timed or not, include those on the perfect crystal, and the semilocal search for the defect's structures."]}}